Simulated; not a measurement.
{"formula": "LiScO2", "space_group": "I4_1/amd", "property": "point defect", "of": {"defect": "Sc on Li's site"}, "method": {"name": "r²SCAN supercell at one k-point, searched from several starting structures in PBEsol, corrected for its size, and set against HSE06's band edges", "program": "VASP 6.6.1, with our DFT code for the band edges and the permittivity, and pydefect 0.10.1 for the correction"}, "notes": ["Charges from +2 to −4 were calculated, in a supercell of 96 atoms whose images lie 10.0 Å apart. There, at one mean-value k-point, away from Γ, VASP relaxed 29 defect structures with PBEsol, and then, with r²SCAN, the best at each charge that the defect held. A relaxation stops, often at its first step in the second functional, once it is predicted to gain under 4 meV more in the first or 8 meV in the second, and that gain is counted. One that runs out of steps may have up to 50 meV left. The size correction (after Kumagai and Oba) uses a static permittivity of 17 to 35 by axis.", "Each charge's spin was chosen at a k-point that splits degenerate levels, and in PBEsol unless another came close there, so a higher one may be the true one. Only the nearest neighbours are listed, so longer bonds may be left out. HSE06 often makes so wide a gap too narrow, by a few tenths of an eV or, in the widest, by over 2 eV, so levels may lie further from one edge or both than is given, and one just inside the true gap may be missed. The edges' error also passes into the formation energies of charged states, and of those with a shallow or localised carrier.", "The remaining notes are on the crystal's structure and ground state.", "The gap in r²SCAN is typically 20 to 30% too narrow, by our tests."], "caution": "Some of these results are doubtful; see the notes after them.", "structure": {"origin_choice": 2, "cell": {"a": 4.18, "c": 9.277}, "sites": [["Li", "4a", 0, 0.75, 0.125], ["Sc", "4b", 0, 0.25, 0.375], ["O", "8e", 0, 0.25, 0.1461]], "relaxed_in": "r²SCAN", "starting_structure": "a calculated one from the Materials Project"}, "values": {"host_band_gap_eV": 5.75, "stable_charges": [2, 1, 0], "further_charges_may_be_stable": true, "transition_levels": [{"charges": "+2/+1", "above_valence_band_eV": 4.82, "below_conduction_band_eV": 0.93}, {"charges": "+1/0", "above_valence_band_eV": 5.14, "below_conduction_band_eV": 0.62}], "formation_energy_with_fermi_level_at_valence_band_top_eV": {"+2": -8.66, "+1": -3.84, "0": 1.3}, "formation_energy_with_fermi_level_in_mid_gap_eV": -2.91, "growth_for_these_energies": {"favours_the_defect": "most", "chemical_potentials_from_elements_at_0_K_eV": {"Sc": 0.0, "Li": -0.13}, "in_equilibrium_with": ["elemental Sc", "solid Sc₂O₃ from the Materials Project"]}, "opposite_growth": {"chemical_potentials_from_elements_at_0_K_eV": {"Sc": -8.37, "Li": -2.42}, "in_equilibrium_with": ["O₂ gas at 1000 K and 1 bar", "solid Li₂O from the Materials Project"], "adds_to_formation_energy_eV": 6.07}, "unpaired_electrons": {"+2": 0, "+1": 1, "0": null}, "capture_of_a_carrier": {"charge_before": 1, "captures": "hole", "zero_phonon_line_eV": 4.82, "relaxation_energy_eV": 0.8, "mean_phonon_energy_meV": 71, "huang_rhys_factor": 11.2, "classical_barrier_to_nonradiative_capture_eV": 5.08, "emission_peak_if_radiative_eV": 4.03, "emission_width_at_300_K_eV": 0.6}}, "ground_state": {"method": "r²SCAN", "program": "our DFT code", "energy_above_hull_meV_per_atom": 0, "magnetic_order": "none"}, "notes_on_the_results": {"notes": ["Aligned by the mean electrostatic potential, HSE06's valence-band top lies 0.72 eV below r²SCAN's, and its conduction-band bottom 0.49 eV above r²SCAN's, whose gap is 4.55 eV with the supercell's settings. Unless it is said below, a deep level stays put while those edges move, so its depth changes by that edge's shift.", "It isn't clear whether one of its orbitals shifts with a band edge from r²SCAN to HSE06, which leaves its acceptor level (between 5.38 and 5.76 eV above the valence-band top) unsettled.", "At a charge of +2, it has 6 O at 2.06 to 2.27 Å, where Li had 6 O at 2.10 to 2.52 Å. At a charge of +1, with one unpaired electron and 43% of the atoms' spin on one Sc, it has 6 O at 2.14 to 2.29 Å, where Li had 6 O at 2.10 to 2.52 Å. At a charge of 0, with two unpaired electrons and 33% of the atoms' spin on one Sc, it has 6 O at 2.15 to 2.47 Å, where Li had 6 O at 2.10 to 2.52 Å. At a charge of −1, with three unpaired electrons, it has 6 O at 2.19 to 2.32 Å, where Li had 6 O at 2.10 to 2.52 Å.", "At a charge of +1 the defect can capture a hole from the valence-band top, which frees 4.82 eV. The atoms then move, by 1.1 amu^½ Å in mass-weighted distance, and give 0.80 eV to phonons, so the emission peaks at 4.03 eV. Of that relaxation, 0.38 eV is the correction for the cell's size, mostly for the ions' polarisation beyond it. The motion and its forces are only those within the cell. By the forces that set off that motion, the phonons' mean energy is 71 meV, and so the Huang–Rhys factor is 11. That makes the band 0.56 eV wide at half its height in the cold, and 0.60 eV at 300 K. The two states' parabolas cross 5.1 eV up, which is the classical barrier to capture without light. Any error in HSE06's gap passes into these energies. Stiff modes rule the phonons' mean energy, so the Huang–Rhys factor is a lower bound. The hole is taken from its band's edge, though by this method it first traps itself in this crystal, by 0.43 eV, which would lower the zero-phonon line by as much. In our tests in GaN, this method's emission peaks were 0.15 to 0.9 eV too low.", "Where Sc has a partly filled d or f shell, its levels are less sure, since r²SCAN misplaces such a shell. The spin isn't settled, since with no unpaired electrons the charge of 0 lies only about 0.07 eV higher than with two; and with one unpaired electron the charge of −1 lies only about 0.02 eV higher than with three.", "The energy at a charge of −1 turns on whether one of its orbitals shifts with a band edge from r²SCAN to HSE06, so neither that nor its levels are settled. Whether a charge more negative than 0 is stable isn't known, since that turns on an energy that this method can't give.", "These numbers aren't settled, and are only for information. With the Fermi level at the valence-band top, the formation energy came out at 6.68 eV at a charge of −1, 13.13 eV at −2, 19.30 eV at −3 and 25.58 eV at −4. Counted from the valence-band top, the runs put the level (0/−1) at 5.38 eV.", "O₂ is taken as no richer than at 1000 K and 1 bar, and all else is at 0 K. With the Fermi level less than 4.33 eV above the valence-band top its energy is below zero, so it would form until it had pushed the Fermi level back.", "The remaining notes are on the crystal's structure and ground state.", "Learned potentials relaxed some other structures of this formula and put them higher, and DFT didn't calculate them, so one may still be lower."], "on_the_method": {"known_error": "This sort of defect wasn't checked systematically, but donors' levels deeper than 0.1 eV were 0.4 eV from measured ones on average, and anion vacancies' 0.6 eV; formation energies were 0.5 eV off for Schottky and Frenkel pairs, nearly all in halides, and a like calculation of neutral oxygen vacancies was 0.8 eV off."}}, "run_times": {"this_property": ["Our DFT code, r²SCAN single point (8 atoms, 128 k-points): 4 s on 4 vCPUs (Intel Xeon 6975P-C).", "Our DFT code, HSE06 single point with band energies (8 atoms, 75 k-points, bands at 2 k-points): 14 s on 16 vCPUs (Intel Xeon).", "Our DFT code, r²SCAN single point with band energies (8 atoms, 245 k-points, bands at 4 k-points): 10 s on 4 vCPUs (Intel Xeon).", "Our DFT code, r²SCAN DFPT Γ-point phonons, permittivity and Born charges with their ground state (8 atoms, 128 k-points, further k-points of its own for the field's response): 22 s on 4 vCPUs (AMD EPYC).", "pydefect, finite-size charge corrections, 32 runs: 2 to 4 s each on 4 vCPUs (AMD EPYC), summing to 1.8 min.", "Its runs, timed or not, include those on the perfect crystal, and any on an element, but not those behind its hull of competing phases."]}}